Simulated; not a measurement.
{"formula": "Tb4Mg3Co2", "space_group": "P2/m", "property": "Bader charges", "method": {"name": "r²SCAN, with Bader's analysis of the density", "program": "our DFT code", "known_error": "In our tests on ten compounds of lanthanides with 4f in the core, our DFT code's charge on the lanthanide was 0.03 to 0.08 e higher than VASP's, and no other element's differed by more."}, "notes": ["Sites are numbered by element in the order of the structure's list, and are given only where an element's atoms differ by 0.05 e or more.", "A Bader charge is not an oxidation state: in a salt it's usually smaller, and in an alloy it also counts how the atoms share the space.", "Our own script averages the atoms' charges, and gives any maximum of the density on a bond between two like atoms of a non-metal or metalloid to those atoms.", "Electrons between the atoms, as in an electride, count as an atom's unless the density has a maximum there.", "The remaining notes are on the crystal's structure and ground state.", "Tb is calculated as trivalent, with its 4f electrons held in the core, so their moment and levels are left out. Its PAW file is pslibrary's, regenerated with an added f projector that was set by agreement with VASP.", "r²SCAN puts the magnetic metals Cr, Fe and Co too low in energy beside many of their compounds, so one that has been made can seem unstable, most of all where that element is among its competing phases.", "r²SCAN can give a metal moments that are too large, or that the real one lacks, and can choose the wrong order."], "values": {"mean_charges_e": {"Tb": 0.97, "Mg": 0.0, "Co": -1.95}, "charges_of_unlike_sites_e": {"Tb1": 0.78, "Tb2": 1.17, "Mg1": 0.29, "Mg2": -0.14}, "mean_basin_volumes_Å3": {"Tb": 23.3, "Mg": 23.4, "Co": 26.9}}, "structure": {"cell": {"a": 7.619, "b": 3.606, "c": 8.374, "beta": 109.37}, "sites": [["Tb", "2m", 0.0943, 0, 0.7225], ["Tb", "2m", 0.3944, 0, 0.1784], ["Mg", "1b", 0, 0.5, 0], ["Mg", "2n", 0.2945, 0.5, 0.4998], ["Co", "2n", 0.3533, 0.5, 0.898]], "relaxed_in": "r²SCAN", "starting_structure": "a calculated one from the Materials Project"}, "ground_state": {"method": "r²SCAN", "program": "our DFT code", "energy_above_hull_meV_per_atom": 3, "magnetic_order_without_4f_moments": "antiferromagnetic"}, "run_times": {"this_property": ["Our DFT code, r²SCAN single point with Bader charges (18 atoms, 210 k-points, spin-polarised): 84 s on 16 vCPUs (AMD EPYC)."]}}